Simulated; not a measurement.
{"formula": "InF", "space_group": "Aem2", "property": "relaxed structure and formation energy", "method": {"name": "r²SCAN+rVV10", "program": "dft", "known_error": "On crystals of molecules or chains in our tests, it missed measured formation enthalpies by 0.07 eV per atom and volumes by 3% on average; but in 131 F-rich crystals, r²SCAN+rVV10, mostly without a U, made every volume smaller than the measured one, by 6% on average. Its competing phases and elements may have used any of our builds. Put on one zero, their energies agreed within 0.13 meV per atom in nine of ten, but about one magnetic run in fifty ended in another state."}, "notes": ["A learned potential took the relaxation's first steps, and DFT finished it. No distortion of lower symmetry was looked for, except any that an order of spins or orbitals brings, so the crystal may be unstable against one.", "The hull is built from a list of measured and predicted phases of these elements, in the same method. Most of those were relaxed by a learned potential and then loosely by DFT, which in a few left the potential's cell as it was.", "The formation energy is relative to fcc In and F₂ molecules.", "The gap of a halide in r²SCAN+rVV10 is typically 25 to 35% too narrow, by our tests."], "structure": {"cell": {"a": 6.069, "b": 4.918, "c": 5.102}, "sites": [["In", "4c", 0.2359, 0.25, 0], ["F", "4c", 0.3924, 0.25, 0.4241]], "relaxed_in": "r²SCAN+rVV10", "before_relaxation": {"source": "a calculated one from the Alexandria database", "space_group": "Aem2", "cell": {"a": 6.156, "b": 5.124, "c": 5.352}, "sites": [["In", "4c", 0.241, 0.25, 0], ["F", "4c", 0.3851, 0.25, 0.4208]]}}, "values": {"formation_energy_eV_per_atom": -1.821, "energy_above_hull_meV_per_atom": 73, "cohesive_energy_eV_per_atom": 3.59, "band_gap_eV": 1.35, "gap_is_direct": false, "least_direct_gap_eV": 1.95, "density_g_per_cm3": 5.84, "volume_Å3_per_atom": 19.04, "magnetic_order": "none", "dimensions_of_bonding": 1, "is_polar": true, "nearest_neighbours_Å": {"In–F": 2.29}, "neighbours": {"In": "4 F (1 at 2.29, 1 at 2.36 and 2 at 2.66 Å, the nearest two 76° apart) [InF₄, all to one side, with angles of 68, 76, 89 and 135°; 1 more F at 3.09 Å]", "F": "4 In (1 at 2.29, 1 at 2.36 and 2 at 2.66 Å, the nearest two 123° apart)"}, "shortest_distances_of_other_pairs_Å": {"In–In": 3.54}, "lowest_mixture_of_other_formulas": [{"formula": "InF3", "space_group": "Pnma", "share_of_atoms": 0.667, "formation_energy_eV_per_atom": -2.841, "structure_is_by_analogy": true}, {"formula": "In", "share_of_atoms": 0.333}], "energy_above_that_mixture_meV_per_atom": 73}, "notes_on_the_results": {"notes": ["Through its 4 F, In shares edges with 2 In, and corners with 8 In (In–F–In 89 to 135°).", "The strongest bonds, judged by their lengths, form chains, and the shortest contact between those is In–F at 2.66 Å.", "Another structure of this formula, one built by analogy with a form of TlF, in space group Pbcm, lies 37 meV per atom below the crystal. That structure has a formation energy of −1.858 eV per atom and 18.7 Å³ per atom, and is listed with 8 atoms in its primitive cell. On its own mesh of k-points, that structure's gap is 0.7 eV in r²SCAN+rVV10 (a full calculation, which looks between those k-points, may find it up to 1 eV narrower, or closed).", "The InF₃ in the mixture lies 9 meV per atom below a measured form, which is in space group R-3c (COD 1535574).", "The relaxed crystal is itself among the listed phases, one built by analogy with a form of TlF.", "No moments survive from a start with parallel spins.", "The band gap is indirect, from the zone-boundary point k = (0.5, 0, 1) to a point near k = (0.5, 0.39, 0.4). The least direct gap lies at the zone-boundary point k = (0.5, 0, 1). Here k is in the reciprocal axes of the conventional cell."]}, "run_times": {"relaxation_and_ground_state": ["The learned potential PET-MAD, first guess at the structure, which DFT may not use (4 atoms): 14 s on 4 vCPUs (AMD EPYC).", "r²SCAN+rVV10 single point (4 atoms, 128 k-points, spin-polarised): 8 s on 4 vCPUs (AMD EPYC).", "r²SCAN+rVV10 relaxation, 2 runs (4 atoms): 13 s (128 k-points, 8 steps) and 16 s (480 k-points, 5 steps) on 4 vCPUs (AMD EPYC).", "r²SCAN+rVV10 single point with band energies, 3 runs (4 atoms, 128 k-points): from 6 s (bands at 10 k-points) to 9 s (bands at 147 k-points) on 4 vCPUs (AMD EPYC), summing to 22 s.", "Together these used 4.9 vCPU-minutes."]}}